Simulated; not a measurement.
{"formula": "Nb3Al", "space_group": "Pm-3n", "property": "relaxed structure and ground state", "method": {"name": "MS2", "program": "VASP 6.6.1", "in_general": "The crystal is relaxed with density functional theory in VASP, a plane-wave PAW code, using MS2, a meta-GGA functional, with spin. DFT starts from a learned potential's guess (PET-MAD or PET-OMat) where that lies near the starting structure, and from the starting structure too where the guess goes far. A few collinear magnetic orders are tried wherever a moment survives, and the relaxation keeps the starting symmetry unless such an order lowers it. All this is at 0 K, for perfectly ordered crystals, without zero-point energy, spin–orbit coupling, a Hubbard U or long-range dispersion forces. VASP gives the energies, forces and stresses, and our own optimiser moves the atoms and the cell, with the stress corrected for the finite cutoff. In our tests, runs on one structure settled in states up to 0.17 eV per atom apart, and volumes were up to 8% too small."}, "structure": {"cell": {"a": 5.164}, "sites": [["Nb", "6c", 0.25, 0, 0.5], ["Al", "2a", 0, 0, 0]], "relaxed_in": "MS2", "starting_structure": "a calculated one from the Materials Project", "before_relaxation": {"space_group": "Pm-3n", "cell": {"a": 5.207}, "sites": [["Nb", "6c", 0.25, 0, 0.5], ["Al", "2a", 0, 0, 0]]}}, "values": {"volume_Å3_per_atom": 17.22, "density_g_per_cm3": 7.37, "formation_energy_eV_per_atom": -0.19, "band_gap_eV": 0.0, "magnetic_order": "none"}, "notes_on_the_results": {"notes": ["Relaxed Nb₃Al: space group Pm-3n, 8 atoms in the primitive cell, 17.22 Å³ per atom, 7.37 g/cm³", "Neighbours: Nb has 10 Nb (2 at 2.58 and 8 at 3.16 Å) and 4 Al at 2.89 Å. Al has 12 Nb at 2.89 Å [icosahedron].", "Formation energy: −0.190 eV per atom, from bcc Nb (space group Im-3m) and fcc Al (space group Fm-3m).", "Magnetism: no moments. No lower state came from starting with parallel or opposed spins. The first, coarse run had moments, which died in the relaxation.", "Band gap (MS2): none, so it is a metal. The density of states at the Fermi level, averaged over about 0.1 eV, is 1.65 per eV per atom."]}, "run_times": {"this_calculation": ["VASP, MS2 single point, 7 runs: from 60 s (8 atoms, 256 k-points, light settings) to 10 min (16 atoms, 128 k-points, spin-polarised, light settings) on 4 vCPUs, summing to 23 min.", "VASP, MS2 single point, 2 runs (16 atoms, 128 k-points, spin-polarised, light settings): 6.2 to 6.8 min each on 16 vCPUs.", "The learned potential PET-OMat, finite-difference Hessian to precondition DFT's relaxation, 2 runs (8 atoms): 7 to 8 s each on 4 vCPUs (Intel Xeon).", "VASP, MS2 relaxation, 2 runs (8 atoms, 128 k-points, spin-polarised, 3 steps): 3.7 to 4.4 min each on 16 vCPUs.", "VASP, MS2 single point with band energies (8 atoms, 500 k-points, bands at 44 k-points): 6.4 min on 4 vCPUs (AMD EPYC).", "Together these used 7.6 vCPU-hours."]}}